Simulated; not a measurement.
{"formula": "GeAsP", "space_group": "P1", "property": "effective masses", "method": {"name": "r²SCAN+rVV10 without spin–orbit coupling or phonons, as the bare bands' conductivity masses, averaged over each edge's carriers at 300 K", "program": "The DFT code and BoltzTraP2 26.3.1"}, "notes": ["A carrier's mass is the harmonic mean over directions.", "The distance to the next band is the least at one k-point, among the states within 0.1 eV of the edge.", "Coordinates of k are in the reciprocal axes of the conventional cell."], "caution": "Some of these results are doubtful; see the notes after them.", "structure": {"cell": {"a": 4.988, "b": 5.075, "c": 5.307, "alpha": 89.93, "beta": 89.45, "gamma": 88.81}, "sites": [["Ge", "1a", 0, 0, 0], ["Ge", "1a", 0.3183, 0.1798, 0.3032], ["As", "1a", 0.6552, 0.8126, 0.2636], ["As", "1a", 0.8313, 0.3455, 0.7087], ["P", "1a", 0.1704, 0.6616, 0.738], ["P", "1a", 0.4837, 0.4955, 0.9947]], "relaxed_in": "r²SCAN+rVV10", "starting_structure": "a calculated one from the Alexandria database"}, "values": {"electron_mass_mₑ": 0.24, "electron_masses_by_direction_mₑ": {"at 7° from c": 0.18, "at 15° from [110]": 0.24, "at 11° from [1−10]": 0.38}, "electron_mass_within_layers_mₑ": 0.3, "electron_density_of_states_mass_mₑ": 0.39, "effective_density_of_conduction_states_at_300_K_per_cm3": 6.2e+18, "conduction_bottom_at": "near k = (0.28, 0.25, 0)", "distance_to_the_next_conduction_band_eV": 1.45, "hole_mass_mₑ": 0.51, "hole_masses_by_direction_mₑ": {"at 10° from c": 0.28, "at 15° from a": 0.56, "at 12° from the normal to the ac plane": 1.6}, "hole_mass_within_layers_mₑ": 0.82, "hole_density_of_states_mass_mₑ": 1.3, "effective_density_of_valence_states_at_300_K_per_cm3": 3.5e+19, "valence_top_at": "near k = (0.05, 0.23, 0.03)", "distance_to_the_next_valence_band_eV": 0.91}, "ground_state": {"method": "r²SCAN+rVV10", "program": "dft", "energy_above_hull_meV_per_atom": 108, "magnetic_order": "none"}, "notes_on_the_results": {"notes": ["The gap of these bands, 0.39 eV, is well under HSE06's with spin–orbit coupling, 0.66, so a light band's mass is probably too light.", "The remaining notes are on the crystal's structure and ground state.", "In r²SCAN+rVV10, a gap as narrow as this crystal's is often half the real one, or less."], "on_the_method": {"known_error": "These bands' gap is far from HSE06's, which our tests don't cover, and a light band's mass can then be off by a factor of two or more."}}, "run_times": {"this_property": ["r²SCAN+rVV10 single point with band energies, 5 runs (6 atoms, 168 k-points): from 11 s (bands at 286 k-points) to 15 s (bands at 320 k-points) on 16 vCPUs (Intel Xeon), summing to 65 s.", "r²SCAN+rVV10 single point with band energies (6 atoms, 168 k-points, bands at 1 k-point): 16 s on 4 vCPUs (Intel Xeon).", "BoltzTraP2, band interpolation and Boltzmann transport (6 atoms, 2 bands, 691 irreducible k-points): 10 s on 4 vCPUs (AMD EPYC).", "Together these used 19 vCPU-minutes."]}}